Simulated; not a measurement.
{"formula": "FrFe(SO4)2", "space_group": "P-3", "property": "magnetic ordering temperature, exchange couplings and magnons", "method": {"name": "r²SCAN+U (U = 2.5 eV on Fe) fit to collinear orders' energies, with a classical Monte Carlo", "program": "The DFT code and UppASD 6.0.2", "known_error": "On oxides and fluorides with a U it was mostly too low, and came within a quarter of the measured ordering temperature for 7 of 9 in our first test but only 1 of 11 in a second, where it gave 0.1 to 2 times the measured one, and it was far too high for a ferromagnetic iodide."}, "notes": ["These values belong to the calculated collinear order, which may well not be the real one, and another order would have others.", "The couplings are from the energies of collinear orders, with the relaxed crystal held. 6 runs were made, in cells of up to 24 atoms. The k-meshes have 24 to 36 points.", "The model leaves out anisotropy, which can hold a collinear order against a small gain.", "The Curie–Weiss temperature is much rougher than an ordering temperature, and can have the wrong sign where couplings compete.", "A coupling's neighbours are the number of such pairs that an atom of its first site has, on average.", "With the same couplings, quantum spins S would have mean-field and Curie–Weiss temperatures (S + 1)/S times as large as these classical ones.", "With a U the couplings and magnons may still be too strong. Classical spins order too low, which can hide that in the temperature.", "The values leave out spin–orbit coupling.", "The remaining notes are on the crystal's structure and ground state.", "Nearly all the compounds of Fr from which the hull is built are copies of like elements' compounds, so a missing competing phase is likelier than usual.", "In our tests on oxides, the gap in r²SCAN with a U missed measured ones by 0.5 eV on average, and was about as often too wide as too narrow.", "r²SCAN+U can choose the wrong magnetic order, or give one to a crystal that really has none."], "caution": "Some of these results are doubtful; see the notes after them.", "structure": {"cell": {"a": 4.927, "c": 9.048}, "sites": [["Fr", "1a", 0, 0, 0], ["Fe", "1b", 0, 0, 0.5], ["S", "2d", "1/3", "2/3", 0.3149], ["O", "2d", "1/3", "2/3", 0.1542], ["O", "6g", 0.0765, 0.3612, 0.37]], "relaxed_in": "r²SCAN+U (U = 2.5 eV on Fe)", "starting_structure": "a guess, made by putting other elements into another crystal's structure, with its cell estimated from like compounds, by learned potentials and a fit to DFT's volumes"}, "values": {"neel_temperature_K": null, "mean_field_temperature_K": null, "curie_weiss_temperature_K": -27, "model_keeps_the_order": false, "magnon_bandwidth_meV": null, "mean_spins_with_what_they_induce_μB": {"Fe": 5.0}, "chief_couplings": [{"pair": "Fe–Fe", "distance_Å": 4.93, "neighbours": 6, "spins": "67% opposed", "J_meV": -1.18}, {"pair": "Fe–Fe", "distance_Å": 9.05, "neighbours": 2, "spins": "opposed", "J_meV": 0.0}]}, "ground_state": {"method": "r²SCAN+U", "program": "dft", "energy_above_hull_meV_per_atom": 0, "magnetic_order": "antiferromagnetic"}, "notes_on_the_results": {"notes": ["They are fitted to E = −Σ J e·e over pairs of unit vectors, so a positive J favours parallel spins. There are 2 couplings, out to 9.0 Å, which take in those of longer bonds. The fit has no separate term for one bond within that reach, at 8.53 Å, so its coupling is either missing or taken in by others. The fit misses the energies by 0.00 meV per spin, where those energies span 4.7 meV per spin.", "All of one atom's couplings add up to: Fe +2.36 meV. In such a sum each counts as positive where it favours this order. In the model, parallel spins lie 4.7 meV per spin above this order, with the structure held.", "Cooled in UppASD, the model ends in a spiral or canted state, 0.59 meV per spin below this order. That gain is 33.3% of the cooled state's energy. In that state the Fe–Fe pairs at 4.93 Å that are parallel in this order have a mean cosine of −0.50, and the Fe–Fe pairs at 4.93 Å that are opposed in this order have a mean cosine of −0.50.", "In a classical Monte Carlo (UppASD) the cooled state orders at 4.3 K, against 14 K in mean field. Since that state isn't the collinear order that was calculated, neither of its temperatures is given as a value. In one direction its order has next to no stiffness, since its layers or chains are hardly coupled or since couplings cancel, and a lone layer or chain of such spins never quite orders. So the Monte Carlo's figure is only an estimate: the temperature at which the order spreads across the finite sample that was simulated, or across one of its layers. Whether and where the real crystal orders would depend on its anisotropy and on quantum fluctuations, which are left out."]}, "run_times": {"this_property": ["r²SCAN+U single point, 4 runs (24 atoms, spin-polarised): from 23 s (24 k-points) to 68 s (36 k-points) on 16 vCPUs (Intel Xeon), summing to 2.4 min.", "r²SCAN+U single point, 2 runs (24 atoms, 36 k-points, spin-polarised): 67 to 94 s each on 4 vCPUs (Intel Xeon).", "UppASD, classical Heisenberg Monte Carlo temperature scan with the model's ground state (2 spins and 8 couplings per cell, supercells of some thousands of spins): 34 s on 16 vCPUs (AMD EPYC).", "Together these used 58 vCPU-minutes."]}}